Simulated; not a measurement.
{"formula": "CsHg2Cl4", "space_group": "P-1", "property": "relaxed structure and formation energy", "method": {"name": "r²SCAN+rVV10", "program": "dft"}, "notes": ["The values with spin–orbit coupling rest on a further run, with no atom moved. All the others leave it out.", "The hull is built from a list of measured and predicted phases of these elements, in the same method. Most of those were relaxed by a learned potential and then loosely by DFT, which in a few left the potential's cell as it was.", "A label such as Hg1 counts that element's sites, in the structure's order.", "The formation energy is relative to bcc Cs, solid Hg and Cl₂ molecules.", "The gap of a halide in r²SCAN+rVV10 is typically 25 to 35% too narrow, by our tests."], "structure": {"cell": {"a": 6.584, "b": 7.633, "c": 9.336, "alpha": 107.87, "beta": 102.87, "gamma": 97.93}, "sites": [["Cs", "2i", 0.3482, 0.0775, 0.6988], ["Hg", "1a", 0, 0, 0], ["Hg", "1c", 0, 0.5, 0], ["Hg", "2i", 0.2962, 0.4742, 0.4414], ["Cl", "2i", 0.0075, 0.3876, 0.6479], ["Cl", "2i", 0.1774, 0.0811, 0.3233], ["Cl", "2i", 0.2623, 0.8213, 0.9475], ["Cl", "2i", 0.3054, 0.3859, 0.0727]], "relaxed_in": "r²SCAN+rVV10", "before_relaxation": {"source": "a calculated one from the Alexandria database", "space_group": "P1", "cell": {"a": 6.962, "b": 8.126, "c": 9.992, "alpha": 108.49, "beta": 108.33, "gamma": 90.15}, "sites": [["Cs", "1a", 0, 0, 0], ["Cs", "1a", 0.3777, 0.9545, 0.6152], ["Hg", "1a", 0.3355, 0.5563, 0.9116], ["Hg", "1a", 0.7035, 0.4906, 0.3679], ["Hg", "1a", 0.7115, 0.9853, 0.3219], ["Hg", "1a", 0.9498, 0.4173, 0.8141], ["Cl", "1a", 0.4284, 0.6416, 0.2665], ["Cl", "1a", 0.4438, 0.1629, 0.3439], ["Cl", "1a", 0.4884, 0.8721, 0.9644], ["Cl", "1a", 0.6552, 0.3617, 0.9126], ["Cl", "1a", 0.73, 0.6177, 0.6546], ["Cl", "1a", 0.8939, 0.0722, 0.6487], ["Cl", "1a", 0.9577, 0.7958, 0.273], ["Cl", "1a", 0.9745, 0.3133, 0.3537]]}}, "values": {"formation_energy_eV_per_atom": -1.227, "energy_above_hull_meV_per_atom": 58, "cohesive_energy_eV_per_atom": 2.3, "band_gap_eV": 2.67, "gap_is_direct": false, "least_direct_gap_eV": 2.78, "density_g_per_cm3": 5.29, "volume_Å3_per_atom": 30.32, "magnetic_order": "none", "formation_energy_with_spin_orbit_eV_per_atom": -1.222, "band_gap_with_spin_orbit_eV": 2.68, "least_direct_gap_with_spin_orbit_eV": 2.79, "dimensions_of_bonding": 3, "is_polar": false, "nearest_neighbours_Å": {"Hg–Cl": 2.35, "Cs–Cl": 3.44}, "neighbours": {"Cs": "9 Cl at 3.44 to 4.05 Å [1 more Cl at 4.84 Å]", "Hg1": "6 Cl (2 at 2.39, 2 at 2.82 and 2 at 3.12 Å, the nearest two 180° apart)", "Hg2": "6 Cl (2 at 2.35, 2 at 3.03 and 2 at 3.15 Å, the nearest two 180° apart)", "Hg3": "3 Cl (1 at 2.49, 1 at 2.79 and 1 at 3.14 Å) and 1 Hg at 2.59 Å [HgCl₃, with angles of 77, 80 and 111°; 1 more Cl at 3.31 Å]", "Cl1": "3 Hg (1 at 2.49, 1 at 3.14 and 1 at 3.15 Å) and 2 Cs at 3.54 and 3.98 Å", "Cl2": "2 Hg at 2.79 and 2.82 Å (103° apart) and 3 Cs (2 at 3.44 and 1 at 3.53 Å)", "Cl3": "2 Hg at 2.39 and 3.03 Å (89° apart) and 2 Cs at 3.49 and 3.55 Å", "Cl4": "3 Hg (1 at 2.35, 1 at 3.12 and 1 at 3.31 Å) and 2 Cs at 3.66 and 4.05 Å"}, "lowest_mixture_of_other_formulas": [{"formula": "CsHgCl3", "space_group": "P3_2", "share_of_atoms": 0.714, "formation_energy_eV_per_atom": -1.502, "structure_is_from": "the Materials Project"}, {"formula": "HgCl", "space_group": "I4/mmm", "share_of_atoms": 0.286, "formation_energy_eV_per_atom": -0.738, "structure_is_from": "the Materials Project"}], "energy_above_that_mixture_meV_per_atom": 58}, "notes_on_the_results": {"notes": ["DFT reaches this structure both by itself and after a learned potential has taken the relaxation's first steps. No distortion of lower symmetry was looked for, except any that an order of spins or orbitals brings, so the crystal may be unstable against one.", "The crystal's relaxation began in space group P1 with 14 atoms in the primitive cell, and ended within 0.03 Å of the higher symmetry of space group P-1.", "Through its 6 Cl, Hg1 shares edges with 2 Hg, and corners with 2 Hg (Hg–Cl–Hg 103°). Through its 6 Cl, Hg2 shares edges with 2 Hg, and corners with 4 Hg (Hg–Cl–Hg 96 to 141°). Through its 3 Cl, Hg3 shares an edge with 1 Hg, and corners with 3 Hg (Hg–Cl–Hg 96 to 141°). That count leaves out Cs.", "No other structure of this formula was found to lie lower.", "No moments survive from a start with parallel spins.", "The band gap is indirect, from the zone-boundary point k = (0.5, 0, −0.5) to Γ. The least direct gap lies at the zone-boundary point k = (0.5, 0, 0). Here k is in the reciprocal axes of the conventional cell."], "on_the_method": {"known_error": "On compounds with a large volume per atom in our tests, it missed measured formation enthalpies by 0.06 eV per atom and volumes by 1.7% on average. Its competing phases and elements may have used any of our builds. Put on one zero, their energies agreed within 0.13 meV per atom in nine of ten, but about one magnetic run in fifty ended in another state."}}, "run_times": {"relaxation_and_ground_state": ["The learned potential PET-MAD, first guess at the structure, which DFT may not use (14 atoms): 11 s on 4 vCPUs (AMD EPYC).", "r²SCAN+rVV10 single point, 2 runs (14 atoms, 36 k-points, spin-polarised): 19 to 34 s each on 16 vCPUs (Intel Xeon).", "r²SCAN+rVV10 single point (14 atoms, 18 k-points): 14 s on 4 vCPUs (Intel Xeon).", "r²SCAN+rVV10 relaxation, 5 runs (14 atoms): from 7 s (18 k-points, 2 steps) to 51 s (36 k-points, 13 steps) on 16 vCPUs (Intel Xeon), summing to 2.6 min.", "r²SCAN+rVV10 single point with band energies, 3 runs (14 atoms, 36 k-points): from 11 s (bands at 15 k-points) to 36 s (bands at 117 k-points) on 16 vCPUs, summing to 62 s.", "r²SCAN+rVV10+SOC single point with band energies (14 atoms, 18 k-points, bands at 14 k-points): 32 s on 16 vCPUs (Intel Xeon).", "Together these used 83 vCPU-minutes."]}}